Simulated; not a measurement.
{"formula": "SrCaNi2In4", "space_group": "Amm2", "property": "plasma frequency and Fermi velocity", "method": {"name": "r²SCAN", "program": "The DFT code and BoltzTraP2 26.3.1", "known_error": "In our tests on 28 metals, its plasma frequencies missed the measured ones by 13% in the median and were mostly too high, most of all in the magnets Fe and FeSn, at 1.7 and 2.6 times the measured."}, "notes": ["BoltzTraP2 interpolated the bands from 3438 irreducible k-points. The sums over the Fermi surface are at 300 K, without spin–orbit coupling. The plasma frequency is Drude's, unscreened. All electrons are taken to have one mean free path λ, which isn't calculated. Correlations that make electrons heavier are left out."], "values": {"plasma_frequency_eV": 4.11, "rms_fermi_velocity_1e5_m_per_s": 5.66, "resistivity_times_mean_free_path_1e-16_ohm_m2": 17.6, "lowest_plasma_frequency_eV": 3.37, "highest_plasma_frequency_eV": 4.64, "resistivity_times_mean_free_path_along_best_axis_1e-16_ohm_m2": 14.6, "resistivity_times_mean_free_path_along_worst_axis_1e-16_ohm_m2": 24.3}, "structure": {"cell": {"a": 7.631, "b": 4.356, "c": 10.75}, "sites": [["Sr", "2a", 0, 0, 0], ["Ca", "2b", 0.5, 0, 0.1122], ["Ni", "2a", 0, 0, 0.277], ["Ni", "2b", 0.5, 0, 0.8368], ["In", "4c", 0.2002, 0, 0.7122], ["In", "4c", 0.3077, 0, 0.3989]], "relaxed_in": "r²SCAN", "starting_structure": "a calculated one from the Open Quantum Materials Database"}, "ground_state": {"method": "r²SCAN", "program": "dft", "energy_above_hull_meV_per_atom": 35, "magnetic_order": "none"}, "notes_on_the_results": {"notes": ["The plasma frequency is 4.64 eV along a, 4.21 along b and 3.37 along c, with a root mean square of 4.11. On their own k-mesh, these sums have 0.45 states per eV and atom at the Fermi level.", "The resistivity times λ is 14.6 × 10⁻¹⁶ Ω m² along a, 16.5 along b and 24.3 along c, with a harmonic mean of 17.6."]}, "run_times": {"this_property": ["r²SCAN single point with band energies (8 atoms, 240 k-points, bands at 90 k-points): 30 s on 4 vCPUs (AMD EPYC).", "r²SCAN single point with band energies, 9 runs (8 atoms, 240 k-points): from 18 s (bands at 228 k-points) to 45 s (bands at 1,719 k-points) on 16 vCPUs (AMD EPYC), summing to 4.3 min.", "BoltzTraP2, band interpolation and Boltzmann transport, 4 runs (8 atoms, 5 bands): from 6 s (90 irreducible k-points) to 10 s (1,313 irreducible k-points) on 4 vCPUs (AMD EPYC), summing to 28 s.", "BoltzTraP2, band interpolation and Boltzmann transport (8 atoms, 5 bands, 3,438 irreducible k-points): 35 s on 32 vCPUs (Intel Xeon).", "Together these used 91 vCPU-minutes."]}}